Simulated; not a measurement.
{"conductor": "Al3Sc (L12)", "boundary": "Σ5 (310)[001] symmetric tilt boundary", "disorientation_deg": 36.9, "guest": "Al in place of Sc", "series": ["The resistance that guests add to the Σ5 (310)[001] symmetric tilt boundary of Al3Sc (L12)", "The resistance that Al adds to conductors' grain boundaries"], "method": "Landauer transmission at zero bias between two semi-infinite perfect crystals, from plane-wave PAW DFT in our DFT code, in r²SCAN, PBEsol and LAK (the meta-GGA of Lebeda, Aschebrock and Kümmel), all on one structure. The junction's potential comes from a slab of 156 atoms, with about 15 Å or more of each crystal, k-points that span 38 Å or more, a Gaussian smearing of 0.1 eV and no search for lower electronic states. Each crystal's potential comes from a bulk run of its own. The plane waves fade out smoothly around 330 eV in r²SCAN, 300 eV in PBEsol and 570 eV in LAK. The conductance per area, G, is averaged over the electrons' energies at 300 K, with the atoms at rest, and is summed over 676 inequivalent k-points in r²SCAN, which the program refined. With G₁ and G₂ the perfect crystals' ballistic conductances, the specific resistance is 1/G − (1/G₁ + 1/G₂)/2, a formula that takes the arriving electrons' directions to be randomised. 1 fΩ m² is 10⁻¹⁵ Ω m². Those sizes and methods are of the cell with 1.89 guests per nm². The clean boundary has the same cutoffs, in its own repeat.", "structure_found_by": "The clean boundary is flat, ordered and at 0 K. 14,203 trials on interatomic potentials, ranked by the learned potential PET-MAD, proposed its forms, at the crystal's own composition. r²SCAN relaxed the best in a periodic bicrystal, whose boundaries are about 15 Å apart, and this is the lowest that ended soundly, or the simplest that ties with it. It was then set between two perfect crystals at r²SCAN's lattice, which were held at the offset of that bicrystal's grains, and r²SCAN relaxed the 21 Å between them again, in a slab with about 7 Å or more of each. At 0.95 guests per nm², a learned potential proposed the guest's sites, r²SCAN relaxed 6 of them, and the lowest sound one was taken. Each denser cell starts from that site in a smaller repeat, with no new search, so it needn't be the lowest form at its coverage, and whether it would form wasn't calculated. Every cell was relaxed as a bicrystal with guests at one of its two boundaries, whose grains could part and slide, and then between perfect crystals as the clean one was. The guests are an ordered array, and not a random one. The dilute guest had no moment over 0.1 μB, so no cell has spin.", "tests": "On 15 ordered grain boundaries in 11 conductors, 25 Å of each crystal in the slab changed the resistance by at most 0.5%. Relaxing a region about 10 Å thicker around each of those boundaries changed its resistance by at most 2%. As a second code, SIESTA with TBtrans repeated 200 of our smaller ordered boundaries in PBEsol, on the same structures and by the same formula. Of those, 95 had a guest, and 183 were drawn at random. It gave no result on 2 more. Our DFT code's whole resistance differed from SIESTA's by a median 1.3%, and by at most 20%. In seven null tests, in which the guest was the host's own atom in a shaken supercell, the resistance came within 1.5% of the clean boundary's, and our margin for a real change is twice that. Without the refined run, what the guests add in the main method moved by a median 0.2% of the clean boundary's resistance, and by at most 3%, in 51 cells of 19 cases. A null test at copper's coherent twin was then 3.6% off, so without that run the margin is 7% at a boundary that reflects under a tenth.", "lab_check": "We found no usable measurement of what a known amount of an impurity adds to a boundary's resistance. On elemental metals' clean boundaries this method missed its lab check, as in earlier studies, since real polycrystals resisted up to several times as much.", "the_dilute_site": {"about": "In r²SCAN, PBEsol and RPBE, on r²SCAN's structures, scaled to each method's lattice, at a fixed length and at 0 K. A negative energy favours the boundary over the guest's lowest such site in the bulk. In 20 tests, twice the area moved such an energy by about 0.04 eV on average (3 to 6% of the mean size), and by 0.2 eV at most. The lab check above isn't of these energies.", "sort": "in place of Sc", "distance_from_the_boundary's_plane_A": 0.62, "segregation_energy_eV": {"r²SCAN": -0.94, "PBEsol": -0.95, "RPBE": -0.78}}, "by_coverage": [{"guests_per_nm2": 0.95, "guests'_spacing_along_their_rows_and_between_those_A": [8.2, 12.9], "doubts": ["Some of these results are doubtful; see the notes after them."], "results": {"r²SCAN": {"specific_resistance_fOhm_m2": 1.71, "conductance_per_fOhm_m2": 0.291, "perfect_crystal's_ballistic_conductance_per_fOhm_m2": 0.579, "percent_of_channels_reflected": 49.7, "program's_estimate_of_the_k_sum's_error_in_the_conductance_percent": 0.7}, "PBEsol": {"specific_resistance_fOhm_m2": 1.67, "conductance_per_fOhm_m2": 0.2954, "perfect_crystal's_ballistic_conductance_per_fOhm_m2": 0.582, "percent_of_channels_reflected": 49.2, "program's_estimate_of_the_k_sum's_error_in_the_conductance_percent": 0.7}, "LAK": {"specific_resistance_fOhm_m2": 1.73, "conductance_per_fOhm_m2": 0.2887, "perfect_crystal's_ballistic_conductance_per_fOhm_m2": 0.578, "percent_of_channels_reflected": 50.0, "program's_estimate_of_the_k_sum's_error_in_the_conductance_percent": 0.7}}, "clean_boundary's_specific_resistance_fOhm_m2": {"r²SCAN": 1.79, "PBEsol": 1.76, "LAK": 1.81}, "added_resistance_fOhm_m2": {"r²SCAN": -0.08, "PBEsol": -0.09, "LAK": -0.08}, "added_as_percent_of_the_clean": {"r²SCAN": -5, "PBEsol": -5, "LAK": -4}, "agreement": "All 3 methods with a value have it lower the resistance, by 4% to 5%.", "in_r²SCAN": {"guest's_neighbours_within_1.25_times_its_shortest_bonds_A": {"Al": [2.84, 2.84, 2.96, 2.96, 3.1, 3.14, 3.14, 3.15, 3.15, 3.27, 3.27, 3.36], "Sc": [3.15, 3.18]}, "widening_over_the_clean_boundary_A": -0.05, "grains'_slide_from_the_start_A": 0.09, "largest_change_in_a_distance_under_3.5_A_from_the_start_A": 0.04, "guest's_Bader_charge_e": "left out, as the program doubted its basins"}, "notes_on_the_results": {"doubts": ["In r²SCAN and PBEsol and LAK this cell or the clean one lacks the second, refined self-consistent run, so their difference is less sure."]}}, {"guests_per_nm2": 1.89, "guests'_spacing_along_their_rows_and_between_those_A": [4.1, 12.9], "doubts": ["Some of these results are doubtful; see the notes after them."], "results": {"r²SCAN": {"specific_resistance_fOhm_m2": 1.68, "conductance_per_fOhm_m2": 0.2937, "perfect_crystal's_ballistic_conductance_per_fOhm_m2": 0.578, "percent_of_channels_reflected": 49.2, "program's_estimate_of_the_k_sum's_error_in_the_conductance_percent": 0.7}, "PBEsol": {"specific_resistance_fOhm_m2": 1.6, "conductance_per_fOhm_m2": 0.3011, "perfect_crystal's_ballistic_conductance_per_fOhm_m2": 0.581, "percent_of_channels_reflected": 48.2, "program's_estimate_of_the_k_sum's_error_in_the_conductance_percent": 0.7}, "LAK": {"specific_resistance_fOhm_m2": 1.72, "conductance_per_fOhm_m2": 0.2894, "perfect_crystal's_ballistic_conductance_per_fOhm_m2": 0.577, "percent_of_channels_reflected": 49.8, "program's_estimate_of_the_k_sum's_error_in_the_conductance_percent": 0.8}}, "clean_boundary's_specific_resistance_fOhm_m2": {"r²SCAN": 1.79, "PBEsol": 1.76, "LAK": 1.81}, "added_resistance_fOhm_m2": {"r²SCAN": -0.12, "PBEsol": -0.16, "LAK": -0.09}, "added_as_percent_of_the_clean": {"r²SCAN": -6, "PBEsol": -9, "LAK": -5}, "agreement": "All 3 methods with a value have it lower the resistance, by 5% to 9%.", "in_r²SCAN": {"guest's_neighbours_within_1.25_times_its_shortest_bonds_A": {"Al": [2.84, 2.84, 2.92, 2.92, 3.08, 3.13, 3.13, 3.13, 3.13, 3.23, 3.29, 3.29], "Sc": [3.17, 3.32]}, "widening_over_the_clean_boundary_A": -0.11, "grains'_slide_from_the_start_A": 0.26, "largest_change_in_a_distance_under_3.5_A_from_the_start_A": 0.16, "guest's_Bader_charge_e": "left out, as the program doubted its basins"}, "notes_on_the_results": {"doubts": ["In r²SCAN and PBEsol and LAK this cell or the clean one lacks the second, refined self-consistent run, so their difference is less sure."]}}], "the_boundary": {"about": "In r²SCAN, for the clean boundary in the periodic bicrystal. A bond joins unlike atoms within 3.61 Å. An atom is disturbed if its neighbours lie, as a root mean square, over a tenth of the shortest bond from their places in either grain.", "lattice_constants_A": [4.087, 4.087, 4.087], "energy_J_m2": 0.948, "excess_volume_A3_per_A2": 0.36, "repeat's_area_A2": 52.8, "the_boundary's_plane_is": "no mirror or glide plane", "disturbed_atoms_per_nm2": 36.0, "net_bonds_missing_per_nm2": 7.6, "shortest_distances_A": {"bicrystal": {"Al–Al": 2.54, "Al–Sc": 2.85, "Sc–Sc": 3.39}, "bulk": {"Al–Al": 2.89, "Al–Sc": 2.89, "Sc–Sc": 4.09}}}, "structure_at_1.89_guests_per_nm2": {"guest's_place_among_the_atoms_between_counted_from_0": 30, "repeat_in_the_plane_A": [[4.0866, 0.0, 0.0], [0.0, 12.923, 0.0]], "lower_crystal": {"fills_the_heights_below_A": 4.19, "vectors_A": [[4.0866, 0.0, 0.0], [0.0, 12.923, 0.0], [0.0, -3.8769, 1.2923]], "atoms_A": [["Sc", 3.065, 8.657, 7.098], ["Al", 5.108, 6.718, 7.744], ["Al", 5.108, 9.303, 9.036], ["Al", 3.065, 7.365, 9.682]]}, "atoms_between_A": [["Al", 3.065, 9.948, 4.519], ["Sc", 3.065, 3.492, 4.517], ["Al", 1.022, 8.015, 5.168], ["Al", 1.022, 1.549, 5.161], ["Al", 3.065, 6.08, 5.811], ["Sc", 3.065, 12.534, 5.813], ["Al", 1.022, 4.145, 6.451], ["Al", 1.022, 10.596, 6.463], ["Al", 3.065, 2.201, 7.094], ["Sc", 3.065, 8.657, 7.124], ["Al", 1.022, 0.253, 7.739], ["Al", 1.022, 6.727, 7.754], ["Sc", 3.065, 4.789, 8.39], ["Al", 3.065, 11.239, 8.403], ["Al", 1.022, 2.854, 9.043], ["Al", 1.022, 9.31, 9.068], ["Sc", 3.065, 0.905, 9.657], ["Al", 3.065, 7.364, 9.743], ["Al", 1.022, 11.896, 10.328], ["Al", 1.022, 5.475, 10.331], ["Al", 3.065, 3.469, 10.967], ["Sc", 3.065, 9.938, 11.027], ["Al", 1.022, 1.538, 11.623], ["Al", 1.022, 8.024, 11.642], ["Al", 3.065, 12.544, 12.299], ["Sc", 3.065, 6.08, 12.394], ["Al", 1.022, 4.05, 12.614], ["Al", 1.022, 10.677, 12.863], ["Sc", 3.065, 2.298, 13.746], ["Al", 1.022, 0.256, 14.021], ["Al", 3.065, 8.958, 14.041], ["Al", 1.022, 6.984, 14.143], ["Al", 1.022, 4.429, 15.11], ["Al", 1.022, 10.884, 15.418], ["Al", 3.065, 6.345, 15.668], ["Al", 3.065, 12.856, 15.807], ["Al", 1.022, 8.377, 16.338], ["Sc", 1.022, 1.882, 16.436], ["Al", 3.065, 3.815, 16.925], ["Al", 3.065, 10.28, 16.982], ["Sc", 1.022, 5.789, 17.65], ["Al", 1.022, 12.279, 17.751], ["Al", 3.065, 7.719, 18.289], ["Al", 3.065, 1.26, 18.349], ["Sc", 1.022, 9.655, 18.935], ["Al", 1.022, 3.211, 18.96], ["Al", 3.065, 5.147, 19.595], ["Al", 3.065, 11.611, 19.623], ["Al", 1.022, 7.086, 20.248], ["Sc", 1.022, 0.638, 20.287], ["Al", 3.065, 9.021, 20.895], ["Al", 3.065, 2.572, 20.917], ["Al", 1.022, 10.967, 21.558], ["Sc", 1.022, 4.508, 21.544], ["Al", 3.065, 12.905, 22.217], ["Al", 3.065, 6.444, 22.185], ["Al", 1.022, 1.929, 22.86], ["Sc", 1.022, 8.385, 22.844], ["Al", 3.065, 3.864, 23.495], ["Al", 3.065, 10.321, 23.498], ["Al", 1.022, 5.796, 24.137], ["Sc", 1.022, 12.26, 24.147], ["Al", 3.065, 7.734, 24.785], ["Al", 3.065, 1.278, 24.791]], "upper_crystal": {"fills_the_heights_above_A": 25.118, "vectors_A": [[-4.0866, 0.0, 0.0], [0.0, -12.923, 0.0], [0.0, 3.8769, 1.2923]], "atoms_A": [["Sc", 1.022, 4.505, 21.564], ["Al", -1.021, 6.444, 22.21], ["Al", -1.021, 3.859, 23.503], ["Al", 1.022, 5.798, 24.149]]}}, "run_times": ["r²SCAN relaxation between two leads, in our DFT code (108 atoms): 12 s on one H200.", "r²SCAN relaxation of a bicrystal and its third vector, in our DFT code, 4 runs (88 to 176 atoms): 22 to 75 s each on 32 vCPUs (AMD EPYC, Intel Xeon).", "r²SCAN relaxation between two leads, in our DFT code, 2 runs (108 to 216 atoms): 129 to 261 s each on 32 vCPUs (Intel Xeon).", "r²SCAN transmission in our DFT code (312 atoms): 257 s on one H100.", "PBEsol transmission in our DFT code (312 atoms): 250 s on one H100.", "LAK transmission in our DFT code, 2 runs (156 to 312 atoms): 126 to 487 s each on one H100.", "r²SCAN transmission in our DFT code, 2 runs (156 atoms): 1,113 to 1,599 s each on 32 vCPUs (AMD EPYC 9755, Intel Xeon).", "PBEsol transmission in our DFT code, 2 runs (156 atoms): 1,074 to 1,691 s each on 32 vCPUs (AMD EPYC 9755, Intel Xeon).", "LAK transmission in our DFT code (156 atoms): 4,109 s on 32 vCPUs (Intel Xeon)."]}